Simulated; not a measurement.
{"formula": "BaBiO(BO3)", "space_group": "C2/m", "property": "Bader charges", "method": {"name": "r²SCAN, with Bader's analysis of the density", "program": "our DFT code", "known_error": "In our tests on over 100 crystals, our DFT code's and VASP's mean charges of an element differed by 0.01 e in the median, and by about 0.3 e at most, in perchlorates, where our DFT code's match a calculation with all the electrons."}, "notes": ["Sites are numbered by element in the order of the structure's list, and are given only where an element's atoms differ by 0.05 e or more.", "A Bader charge is not an oxidation state: in a salt it's usually smaller, and in an alloy it also counts how the atoms share the space.", "Our own script averages the atoms' charges, and gives any maximum of the density on a bond between two like atoms of a non-metal or metalloid to those atoms.", "The values leave out spin–orbit coupling.", "The remaining notes are on the crystal's structure and ground state.", "With spin–orbit coupling a gap in r²SCAN is usually too narrow, so it needn't be nearer the real one than the gap without."], "caution": "The crystal's structure or ground state is in some doubt; see the notes after the results.", "structure": {"cell": {"a": 13.175, "b": 5.163, "c": 6.571, "beta": 101.15}, "sites": [["Ba", "4i", 0.1755, 0, 0.2105], ["Bi", "4i", 0.4503, 0, 0.2396], ["B", "4i", 0.11, 0, 0.669], ["O", "4i", 0.0432, 0, 0.8062], ["O", "4i", 0.3431, 0, 0.9738], ["O", "8j", 0.1418, 0.2318, 0.5991]], "relaxed_in": "r²SCAN", "starting_structure": "a calculated one from the Open Quantum Materials Database"}, "values": {"mean_charges_e": {"Ba": 1.66, "Bi": 1.78, "B": 2.39, "O": -1.46}, "charges_of_unlike_sites_e": {"O1": -1.56, "O2": -1.28, "O3": -1.5}, "mean_basin_volumes_Å3": {"Ba": 24.2, "Bi": 20.2, "B": 1.6, "O": 15.9}}, "ground_state": {"method": "r²SCAN", "program": "our DFT code", "energy_above_hull_meV_per_atom": 16, "magnetic_order": "none"}, "notes_on_the_results": {"notes": ["The remaining notes are on the crystal's structure and ground state.", "The crystal lies 16 meV per atom above another structure of this formula, one from the Materials Project in space group Pnma.", "Without spin–orbit coupling, a wide gap in r²SCAN of an oxide of Bi is typically within about 10% of the measured edge of absorption."]}, "run_times": {"this_property": ["Our DFT code, r²SCAN single point with Bader charges (14 atoms, 192 k-points): 8 s on 16 vCPUs (AMD EPYC)."]}}